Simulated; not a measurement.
{"formula": "InNp2F8", "space_group": "C2/m", "property": "band gap", "method": {"name": "HSE06, without phonons or spin–orbit coupling", "program": "dft", "known_error": "We have no test on such magnets, and in our tests on four magnetic dioxides of actinides HSE06 missed the measured gap by 0.3 eV on average."}, "notes": ["The least direct gap is taken within one spin.", "HSE06 with spin–orbit coupling isn't set up here for magnets.", "Spin–orbit coupling, which is left out, splits a partly filled f shell, and may change this gap markedly.", "Coordinates of k are in the reciprocal axes of the conventional cell.", "The remaining notes are on the crystal's structure and ground state.", "A partly filled 5f shell has several states in r²SCAN, and a calculation can end in one that is up to 0.1 eV per atom above the lowest, with another gap and another ranking of the magnetic orders.", "The ground state's moments on neptunium are the spins alone, without the orbital moments that spin–orbit coupling brings. The real moments on neptunium, and their order, may be quite different, or they may vanish.", "r²SCAN can give a metal moments that are too large, or that the real one lacks, and can choose the wrong order."], "caution": "The crystal's structure or ground state is in some doubt; see the notes after the results.", "values": {"band_gap_eV": 0.28, "gap_type": "indirect", "valence_top_at": "zone-boundary point k = (0.5, 0.5, −0.5)", "conduction_bottom_at": "zone-boundary point k = (0, 1, 0)", "least_direct_gap_eV": 0.33, "least_direct_gap_at": "zone-boundary point k = (0, 1, 0)", "band_gap_with_spin_orbit_eV": null}, "structure": {"cell": {"a": 7.183, "b": 11.016, "c": 4.459, "beta": 99.31}, "sites": [["In", "2a", 0, 0, 0], ["Np", "4h", 0, 0.3235, 0.5], ["F", "4g", 0, 0.2641, 0], ["F", "4i", 0.3988, 0, 0.2349], ["F", "8j", 0.1915, 0.1468, 0.575]], "relaxed_in": "r²SCAN", "starting_structure": "a calculated one from the Alexandria database"}, "ground_state": {"method": "r²SCAN", "program": "dft", "energy_above_hull_meV_per_atom": 82, "band_gap_eV": 0.0, "band_gap_with_spin_orbit_eV": 0.0, "magnetic_order": "ferromagnetic", "kind_of_order_is_decided_in_this_method": false}, "notes_on_the_results": {"notes": ["Both edges belong to the majority spin.", "The remaining notes are on the crystal's structure and ground state.", "The magnetic order is undecided, since the lowest states are too close to rank with confidence.", "A distortion to a lower symmetry strains the crystal by up to 1.3% and shifts atoms by up to 0.09 Å, which is averaged out in the structure that is given.", "The ground state's Fermi level lies about 0.1 eV above a gap of about 0.5 eV, with 1 electron between them for every 11 atoms, and about 0.1 eV below a gap of about 1.1 eV, with 1 hole between them for every 11 atoms. r²SCAN puts the filled 5f levels of neptunium too high and the empty ones too low, which can close a gap, and then makes its magnetic order unreliable. Such salts are usually insulators, so the real crystal may well have a gap."]}, "run_times": {"this_property": ["HSE06 single point with band energies, 3 runs (11 atoms, 96 k-points, spin-polarised): from 13 min to 21 min (both of those: bands at 3 k-points) on 16 vCPUs (Intel Xeon), summing to 48 min.", "PBEsol+U single point, 2 runs (11 atoms, 18 k-points, spin-polarised): 12 to 72 s each on 4 vCPUs (Intel Xeon).", "PBEsol+U search for the lowest filling of the orbitals (11 atoms, 18 k-points, spin-polarised, light settings): 94 s on 4 vCPUs (Intel Xeon).", "Together these used 13 vCPU-hours."]}}